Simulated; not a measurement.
{"formula": "AcPdRuO6", "space_group": "P-31c", "property": "orbital make-up of the electronic states", "method": {"name": "r²SCAN, with Löwdin's projections of the states", "program": "our DFT code", "known_error": "In our tests on 61 crystals, our DFT code and VASP agreed within 0.05 eV on a centre and 1 point on a share nine times in ten, but another choice of orbitals often changes a share by 10 to 60% of itself, and typically moves a centre by 0.1 eV, or by 0.3 for an early metal's d and 0.7 for a metal's p."}, "notes": ["Our DFT code projects the states on free atoms' orbitals, made orthogonal by Löwdin's method, and our own script averages over energy, so counts and shares are approximate.", "A shell's centre is the mean energy of the middle 80% of its filled states, over all its element's atoms, and its marks are the means around their 10% and 90% points. Its count includes its share of the bonds, so a formally empty shell has one too.", "What a shell has below the lowest energy that is counted, as in the 2s bands of N, O and F, is left out, so its count can be short.", "Energies are from the valence-band top, and states are counted down to −12 eV. A shell may have gaps between its marks, so its centre is a mean and needn't be a level. Weight in a distant band can pull a mark far out, and the centre too.", "The shares of the highest filled and the lowest empty state are means over any states that are degenerate with them. Those within 0.3 eV can differ, since a flatter band nearby can outweigh that state.", "The rest of the states lies in shells that aren't named, such as most elements' outer s, or in no orbital, as between the atoms. Most metals' empty p shells aren't projected on, so their neighbours' counts and shares take in part of that weight.", "The d shell of Ac is wide enough to take in part of the neighbours' states, so its weight in the filled states can be too high.", "The f shell of Ac is empty in the free atom, so its count is mixed in from other states, and its weight in the filled states depends much on the projection.", "The values leave out spin–orbit coupling.", "The remaining notes are on the crystal's structure and ground state.", "The magnetic orders were compared without spin–orbit coupling, which is strong on Ru, and can change which is lowest.", "r²SCAN can choose the wrong magnetic order, or give one to a crystal that really has none."], "caution": "The crystal's structure or ground state is in some doubt; see the notes after the results.", "structure": {"cell": {"a": 5.214, "c": 10.753}, "sites": [["Pd", "2c", "1/3", "2/3", 0.25], ["Ac", "2b", 0, 0, 0], ["Ru", "2d", "2/3", "1/3", 0.25], ["O", "12i", 0.0068, 0.3745, 0.6488]], "relaxed_in": "r²SCAN", "starting_structure": "a calculated one from the Alexandria database"}, "values": {"filled_shells": {"Pd 4d": {"electrons_per_atom": 7.8, "centre_eV": -3.93, "lower_mark_eV": -6.2, "upper_mark_eV": -0.9}, "Ac 6d": {"electrons_per_atom": 0.9, "centre_eV": -3.55, "lower_mark_eV": -6.1, "upper_mark_eV": -0.9}, "Ac 5f": {"electrons_per_atom": 0.4, "centre_eV": -2.9, "lower_mark_eV": -5.6, "upper_mark_eV": -0.6}, "Ru 4d": {"electrons_per_atom": 5.5, "centre_eV": -4.1, "lower_mark_eV": -6.3, "upper_mark_eV": -0.4}, "O 2p": {"electrons_per_atom": 4.7, "centre_eV": -3.12, "lower_mark_eV": -5.9, "upper_mark_eV": -0.9}}, "shares_within_0.3_eV_of_the_valence_band_top_percent": {"O 2p": 55, "Ru 4d": 29, "Pd 4d": 9, "Ac 6d": 2, "Ac 5f": 1, "the rest": 4}, "shares_within_0.3_eV_of_the_conduction_band_bottom_percent": {"Ru 4d": 50, "O 2p": 33, "Pd 4d": 10, "Ac 6d": 2, "Ac 5f": 1, "the rest": 3}, "shares_of_the_highest_filled_state_percent": {"O 2p": 54, "Ru 4d": 25, "Pd 4d": 13, "Ac 6d": 2, "the rest": 7}, "shares_of_the_lowest_empty_state_percent": {"Ru 4d": 44, "O 2p": 35, "Pd 4d": 15, "Ac 6d": 2, "Ac 5f": 1, "the rest": 3}}, "ground_state": {"method": "r²SCAN", "program": "our DFT code", "energy_above_hull_meV_per_atom": 0, "magnetic_order": "antiferromagnetic"}, "notes_on_the_results": {"notes": ["The remaining notes are on the crystal's structure and ground state.", "Without a U, the gap in r²SCAN of a compound with moments on an open d shell can be several times too narrow."]}, "run_times": {"this_property": ["Our DFT code, r²SCAN single point with density of states (18 atoms, 108 k-points, 864-point k-mesh for the density of states, spin-polarised): 83 s on 16 vCPUs (Intel Xeon)."]}}